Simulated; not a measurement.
{"formula": "Ba2Cd2O2SeS", "space_group": "P3m1", "property": "Bader charges", "method": {"name": "r²SCAN+rVV10, with Bader's analysis of the density", "program": "our DFT code", "known_error": "In our tests on over 100 crystals, our DFT code's and VASP's mean charges of an element differed by 0.01 e in the median, and by about 0.3 e at most, in perchlorates, where our DFT code's match a calculation with all the electrons."}, "notes": ["Sites are numbered by element in the order of the structure's list, and are given only where an element's atoms differ by 0.05 e or more.", "A Bader charge is not an oxidation state: in a salt it's usually smaller, and in an alloy it also counts how the atoms share the space.", "Our own script averages the atoms' charges, and gives any maximum of the density on a bond between two like atoms of a non-metal or metalloid to those atoms.", "The remaining notes are on the crystal's structure and ground state.", "The gap of an oxide of Zn, Cd, In or tetravalent Sn in r²SCAN+rVV10 is often half the real one."], "structure": {"cell": {"a": 4.248, "c": 12.401}, "sites": [["Ba", "1a", 0, 0, 0], ["Ba", "1b", "1/3", "2/3", 0.4889], ["Cd", "1c", "2/3", "1/3", 0.2603], ["Cd", "1c", "2/3", "1/3", 0.7715], ["O", "1c", "2/3", "1/3", 0.4311], ["O", "1c", "2/3", "1/3", 0.9425], ["Se", "1a", 0, 0, 0.6885], ["S", "1b", "1/3", "2/3", 0.1908]], "relaxed_in": "r²SCAN+rVV10", "starting_structure": "a calculated one from the Open Quantum Materials Database"}, "values": {"mean_charges_e": {"Ba": 1.51, "Cd": 0.9, "O": -1.36, "Se": -1.01, "S": -1.1}, "charges_of_unlike_sites_e": {"Cd1": 0.95, "Cd2": 0.86}, "mean_basin_volumes_Å3": {"Ba": 26.5, "Cd": 20.6, "O": 18.1, "Se": 33.4, "S": 30.0}}, "ground_state": {"method": "r²SCAN+rVV10", "program": "our DFT code", "energy_above_hull_meV_per_atom": 2, "magnetic_order": "none"}, "run_times": {"this_property": ["Our DFT code, r²SCAN+rVV10 single point with Bader charges (8 atoms, 225 k-points): 22 s on 4 vCPUs (Intel Xeon)."]}}